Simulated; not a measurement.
{"formula": "Tl2PtCl6", "space_group": "Fm-3m", "property": "surface energy and band edges", "of": {"face": "(3 3 1)", "termination": "2 Cl (out of TlCl3), with TlCl (out of TlCl3) at 1.06 Å and Pt at 1.60 Å beneath it as cut"}, "method": {"name": "r²SCAN+rVV10 on a slab, with HSE06 for the band edges that are marked so", "program": "dft", "known_error": "In our tests on ten faces, ionisation energies were on average 0.4 eV off in HSE06 and 0.8 in r²SCAN, and up to 1.1 and 1.7 too low (MgO), and seven faces' affinities 0.3 and 0.4 eV off on average, and up to 0.9 and 1.2; the surface energy is untested."}, "notes": ["The band edges are the crystal's own, and leave out the face's states in the gap.", "The cut isn't flat, but goes round some atoms.", "The cut breaks 17.6 Tl–Cl (3.43 Å) bonds per nm², for the two new faces together.", "The slab is bare and stoichiometric. A learned potential (PET-OMat) chose its cut and starting positions, from which r²SCAN+rVV10 relaxed it, with its middle held. A reconstruction may have been missed.", "The remaining notes are on the crystal's structure and ground state.", "In our tests on compounds of Rh, Ir, Pd, Pt or Au with oxygen or a halogen, the gap in r²SCAN+rVV10 was typically 30 to 50% narrower than HSE06's, which may itself be too wide."], "structure": {"cell": {"a": 9.694}, "sites": [["Tl", "8c", 0.25, 0.25, 0.25], ["Pt", "4a", 0, 0, 0], ["Cl", "24e", 0.2399, 0, 0]], "relaxed_in": "r²SCAN+rVV10", "starting_structure": "a measured one from the Crystallography Open Database", "slab": {"atoms": 72, "thickness_A": 17.8, "surface_cell": {"a": 6.85, "b": 15.33, "gamma": 77.1}}}, "values": {"surface_energy_J_per_m2": 0.23, "ionisation_energy_eV": 7.25, "electron_affinity_eV": 5.58, "ionisation_energy_hse06_eV": 7.75, "electron_affinity_hse06_eV": 5.17, "gap_at_face_eV": 1.53, "filled_surface_states_above_valence_top_eV": 0.15, "tensile_surface_stress_averaged_over_directions_N_per_m": 0.1, "outer_atoms_move_out_from_slab_middle_A": {"Cl": -0.05}}, "ground_state": {"method": "r²SCAN+rVV10", "program": "dft", "energy_above_hull_meV_per_atom": 0, "magnetic_order": "none"}, "notes_on_the_results": {"notes": ["The values leave out spin–orbit coupling, which takes the crystal's gap from 1.67 to 1.61 eV, and can move both band edges."]}, "run_times": {"this_property": ["The learned potential PET-OMat, first guess at the structure, which DFT may not use (9 atoms): 8 s on 4 vCPUs (AMD EPYC).", "The learned potential PET-OMat, screening and relaxations of candidate slabs, 3 runs (at most 128 atoms): from 41 s (1 face) to 3.8 min (7 faces) on 16 vCPUs (AMD EPYC), summing to 5.6 min.", "r²SCAN+rVV10 relaxation in a fixed cell, 6 runs (cell with vacuum): from 10 s (27 atoms, 6 k-points, 5 steps) to 86 s (72 atoms, 9 k-points, 6 steps) on 16 vCPUs, summing to 3.7 min.", "r²SCAN+rVV10 single point, 8 runs: from 9 s (9 atoms, 45 k-points) to 39 s (27 atoms, 9 k-points, cell with vacuum) on 4 vCPUs (Intel Xeon), summing to 3.4 min.", "r²SCAN+rVV10 single point, 4 runs (cell with vacuum): from 14 s (45 atoms, 9 k-points) to 51 s (45 atoms, 2 k-points) on 16 vCPUs, summing to 2.3 min.", "r²SCAN+rVV10 single point with band energies, 3 runs (9 k-points, cell with vacuum): from 22 s (36 atoms, bands at 7 k-points) to 2.1 min (72 atoms, bands at 15 k-points) on 16 vCPUs (Intel Xeon), summing to 3.1 min.", "r²SCAN+rVV10 single point with band energies, 2 runs (9 atoms, bands at 1 k-point): 5 s (3×3×3 k-mesh) and 6 s (4×4×4 k-mesh) on 4 vCPUs (Intel Xeon).", "HSE06 single point with band energies (9 atoms, 4×4×4 k-mesh, bands at 1 k-point): 16 s on 16 vCPUs (AMD EPYC).", "HSE06 single point, 3 runs (cell with vacuum): from 27 s (27 atoms, 4 k-points) to 74 s (45 atoms, 2 k-points) on 16 vCPUs (Intel Xeon), summing to 2.2 min.", "Together these used 4.8 vCPU-hours.", "These runs were for 3 cuts of its faces together."]}}